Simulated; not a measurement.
{"formula": "AuNb2Te4", "space_group": "C2/m", "property": "orbital make-up of the electronic states", "method": {"name": "r²SCAN+rVV10, with Löwdin's projections of the states", "program": "our DFT code", "known_error": "In our tests on 61 crystals, our DFT code and VASP agreed within 0.05 eV on a centre and 1 point on a share nine times in ten, but another choice of orbitals often changes a share by 10 to 60% of itself, and typically moves a centre by 0.1 eV, or by 0.3 for an early metal's d and 0.7 for a metal's p."}, "notes": ["Our DFT code projects the states on free atoms' orbitals, made orthogonal by Löwdin's method, and our own script averages over energy, so counts and shares are approximate.", "A shell's centre is the mean energy of the middle 80% of its filled states, over all its element's atoms, and its marks are the means around their 10% and 90% points. Its count includes its share of the bonds, so a formally empty shell has one too.", "Energies are from the Fermi level, and states are counted down to −12 eV, or −17 for Nb 4d, Te 5s and Te 5p. A shell may have gaps between its marks, so its centre is a mean and needn't be a level. Weight in a distant band can pull a mark far out, and the centre too.", "Densities of states are of both spins, and are converged to about 5%, except beside narrow peaks and in dips. Those at the Fermi level are averaged over about 0.1 eV, so beside a steep edge they take in its tail.", "The rest of the states lies in shells that aren't named, such as most elements' outer s, or in no orbital, as between the atoms. Most metals' empty p shells aren't projected on, so their neighbours' counts and shares take in part of that weight.", "These states are calculated without spin–orbit coupling, which would split Au 5d and Te 5p."], "values": {"filled_shells": {"Au 5d": {"electrons_per_atom": 9.7, "centre_eV": -4.42, "lower_mark_eV": -5.6, "upper_mark_eV": -2.5}, "Nb 4d": {"electrons_per_atom": 4.4, "centre_eV": -2.24, "lower_mark_eV": -6.6, "upper_mark_eV": -0.4}, "Te 5s": {"electrons_per_atom": 1.8, "centre_eV": -11.72, "lower_mark_eV": -12.6, "upper_mark_eV": -7.6}, "Te 5p": {"electrons_per_atom": 4.2, "centre_eV": -3.41, "lower_mark_eV": -5.7, "upper_mark_eV": -1.1}}, "states_at_the_fermi_level_per_eV_per_atom": 0.57, "mean_states_per_eV_per_atom_in_ranges_from_the_fermi_level": {"−1.5 to 0 eV": 0.64, "−0.3 to 0 eV": 0.68, "0 to 0.3 eV": 0.42, "0 to 1.5 eV": 0.4}, "shares_at_the_fermi_level_percent": {"Nb 4d": 48, "Te 5p": 41, "Au 5d": 6, "Te 5s": 2, "the rest": 3}, "states_at_the_fermi_level_per_eV_per_atom_of_its_element": {"Au 5d": 0.23, "Nb 4d": 0.96, "Te 5s": 0.021, "Te 5p": 0.41}}, "structure": {"cell": {"a": 15.379, "b": 3.701, "c": 6.757, "beta": 115.57}, "sites": [["Au", "2a", 0, 0, 0], ["Nb", "4i", 0.2548, 0, 0.1809], ["Te", "4i", 0.1021, 0, 0.7561], ["Te", "4i", 0.3495, 0, 0.6738]], "relaxed_in": "r²SCAN+rVV10", "starting_structure": "a calculated one from the Alexandria database"}, "ground_state": {"method": "r²SCAN+rVV10", "program": "our DFT code", "energy_above_hull_meV_per_atom": 96, "magnetic_order": "none"}, "repeats": [{"of": "the analysis of the shells", "report": ["Our own script projected VASP's r²SCAN+rVV10 states of our DFT code's structure on free atoms' orbitals, made orthogonal by Löwdin's method, so counts and shares are approximate.", "Filled states per atom, of the shells that this analysis covers, with their centre, and in brackets their mean energies around the 10% and the 90% mark: Au 5d, 9.7 electrons at −4.45 eV (−5.64 to −2.56); Nb 4d, 4.4 electrons at −2.25 eV (−6.59 to −0.37); Te 5s, 1.8 electrons at −11.72 eV (−12.60 to −7.59); Te 5p, 4.2 electrons at −3.41 eV (−5.75 to −1.06).", "Energies are from the Fermi level, and states are counted down to −12 eV, or −17 for Nb 4d, Te 5s and Te 5p. A shell may have gaps between its marks, and a little weight in a distant band can pull either one far out."]}, {"of": "the analysis of the Fermi level", "report": ["Our own script projected VASP's r²SCAN+rVV10 states of our DFT code's structure on free atoms' orbitals, made orthogonal by Löwdin's method, so counts and shares are approximate.", "States at the Fermi level, per eV and per atom of each element: Au 5d 0.224, Nb 4d 0.953, Te 5s 0.021 and Te 5p 0.407. So the states there are 6% Au 5d, 48% Nb 4d, 2% Te 5s, 41% Te 5p and 3% in other orbitals.", "All the states, of both spins, per eV and atom: 0.566 at the Fermi level. Below it they average 0.679 over 0.3 eV and 0.638 over 1.5 eV, and above it 0.416 and 0.401.", "Within 1.5 eV of the Fermi level, and averaged over about 0.1 eV, that density is highest (0.75) at −1.00 eV. It is lowest (0.22) at +0.65 eV."]}], "notes_on_the_results": {"notes": ["Within 1.5 eV of the Fermi level the density of states, per eV and atom and averaged over about 0.1 eV, is highest (0.75) at −1.00 eV. Within 1.5 eV of the Fermi level it is lowest (0.22) at +0.65 eV."]}, "run_times": {"this_property": ["Our DFT code, r²SCAN+rVV10 single point with density of states (7 atoms, 600 k-points, 3,564-point k-mesh for the density of states): 68 s on 16 vCPUs (Intel Xeon)."]}}